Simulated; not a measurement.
{"formula": "Ba2Mg6ZnGa", "space_group": "R-3m", "property": "Bader charges", "method": {"name": "r²SCAN, with Bader's analysis of the density", "program": "our DFT code", "known_error": "In our tests on over 100 crystals, our DFT code's and VASP's mean charges of an element differed by 0.01 e in the median, and by about 0.3 e at most, in perchlorates, where our DFT code's match a calculation with all the electrons."}, "notes": ["A Bader charge is not an oxidation state: in a salt it's usually smaller, and in an alloy it also counts how the atoms share the space.", "Our own script averages the atoms' charges, and gives any maximum of the density on a bond between two like atoms of a non-metal or metalloid to those atoms.", "Electrons between the atoms, as in an electride, count as an atom's unless the density has a maximum there."], "values": {"mean_charges_e": {"Ba": 1.07, "Mg": 0.95, "Zn": -3.9, "Ga": -3.94}, "mean_basin_volumes_Å3": {"Ba": 34.7, "Mg": 14.9, "Zn": 61.4, "Ga": 66.6}}, "structure": {"cell": {"a": 7.264, "c": 18.84}, "sites": [["Ba", "6c", 0, 0, 0.2101], ["Mg", "18h", 0.1391, 0.8609, 0.6152], ["Zn", "3a", 0, 0, 0], ["Ga", "3b", 0, 0, 0.5]], "relaxed_in": "r²SCAN", "starting_structure": "a calculated one from the Alexandria database"}, "ground_state": {"method": "r²SCAN", "program": "our DFT code", "energy_above_hull_meV_per_atom": 71, "magnetic_order": "none"}, "run_times": {"this_property": ["Our DFT code, r²SCAN single point with Bader charges (10 atoms, 7×7×7 k-mesh): 32 s on 4 vCPUs (AMD EPYC)."]}}